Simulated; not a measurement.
{"formula": "Ti8CoGa2", "space_group": "Immm", "property": "magnetic ground state among collinear orders", "method": {"name": "r²SCAN", "program": "dft", "known_error": "On metals of V to Ni other than oxides and halides in our tests, it told rightly whether a magnet has a net moment or is an antiferromagnet in 82 of 96, made strong magnets' net moments 14% too large on average, and gave moments to 13 of 22 that have no magnetic order. Its competing phases and elements may have used any of our builds. Put on one zero, their energies agreed within 0.13 meV per atom in nine of ten, but about one magnetic run in fifty ended in another state."}, "notes": ["The moments are spins alone, and a site's is that within a sphere whose radius is about 0.4 of its atom's shortest bond.", "A label such as Ti1 counts that element's sites, in the structure's order.", "r²SCAN puts the magnetic metals Cr, Fe and Co too low in energy beside many of their compounds, so one that has been made can seem unstable, most of all where that element is among its competing phases.", "Plain r²SCAN's moments in the antiferromagnetic metals that we tested were about right where the measured ones are large, but 1 to 2 μB too high where those are about 2 μB or less. Plain r²SCAN also gives moments, small or large, to many metals that have no magnetic order."], "caution": "Some of these results are doubtful; see the notes after them.", "values": {"magnetic_order": "antiferromagnetic", "kind_of_order_is_decided_in_this_method": true, "net_moment_μB_per_formula_unit": 0.0, "site_moments_μB": {"Ti1": [0.66, -0.66], "Ti2": [1.1, -1.1], "Ti3": [0.14, -0.14], "Co": [0.6, -0.6]}, "list_of_orders": [{"order": "the ground state's order (spins opposed in none of the Co–Ti1 pairs at 2.77 Å, none of the Ti1–Ti1 pairs at 2.81 Å, all of the Ti1–Ti2 pairs at 2.81 Å and all of the Ti2–Ti2 pairs at 4.18 Å)", "energy_meV_per_magnetic_atom": -26}, {"order": "spins opposed in all of the Co–Ti1 pairs at 2.77 Å, none of the Ti1–Ti1 pairs at 2.81 Å, none of the Ti1–Ti2 pairs at 2.81 Å and all of the Ti2–Ti2 pairs at 4.18 Å (0.4 μB on Co)", "energy_meV_per_magnetic_atom": -18.7}, {"order": "spins opposed in all of the Co–Ti3 pairs at 2.34 Å, all of the Co–Ti1 pairs at 2.77 Å, all of the Ti1–Ti1 pairs at 2.81 Å, none of the Ti1–Ti2 pairs at 2.81 Å and half of the Ti2–Ti2 pairs at 4.18 Å (0.5 μB on Co)", "energy_meV_per_magnetic_atom": -12.5}, {"order": "parallel spins (0.6 μB on only half of the Ti and 0.2 μB on Co)", "energy_meV_per_magnetic_atom": 0}]}, "structure": {"cell": {"a": 4.525, "b": 6.031, "c": 13.023}, "sites": [["Ti", "4g", 0, 0.2667, 0], ["Ti", "4i", 0, 0, 0.178], ["Ti", "8l", 0, 0.2338, 0.3681], ["Co", "2b", 0, 0.5, 0.5], ["Ga", "4j", 0.5, 0, 0.3123]], "relaxed_in": "r²SCAN", "starting_structure": "a calculated one from the Alexandria database"}, "ground_state": {"method": "r²SCAN", "program": "dft", "energy_above_hull_meV_per_atom": 79}, "notes_on_the_results": {"notes": ["By their coarse meshes of k-points, the list's energies can be several meV off.", "Spins are parallel out to 2.78 Å, and opposed in all of the Ti1–Ti2 pairs at 2.82 Å and in none of the Ti1–Ti1 pairs at 3.22 Å. The spins form alternating (001) layers, 1.9 to 2.3 Å apart.", "This is the lowest state found from 20 collinear starts. The list's distances and energies, per magnetic atom, are from rougher runs with fewer k-points, on the structure relaxed from parallel spins. With the two compared states relaxed and with the full k-points, this state lies 30 meV per magnetic atom below parallel spins. The list leaves out further states, from −9.0 up. The atoms that count as magnetic here are half of the Ti and all of the Co."]}}